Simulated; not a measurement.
{"series": "The hops that limit the travel of guests with a vacancy of N in β-Si3N4, at the charge +1", "what_changes": "the guest", "about": "These values are gathered from the members' own records, and the series may have further members that aren't given here. A pair of members is compared in the methods that have both. The methods disagree on it if two put it in opposite orders, each by more than any stated margin, and it's otherwise too close to tell if one is within that margin. Signs are counted likewise. A percentage is null where the mean size is within the margin. Agreement between methods doesn't show that they're right.", "quantities": [{"quantity": "the migration volume, in Å³", "methods_and_checks": ["Plane-wave PAW DFT, from supercells' stresses, with each method on its own lattice. This kind missed its check against measurements. The main methods missed five measured migration volumes, all small, by 93% of their mean size on average. Only one was in a host with a gap, germanium, where r²SCAN has the right sign but over twice the size. No saddle's anisotropy was checked. A migration volume can depend on the supercell's size, mostly in oxides and Ge. In r²SCAN a larger supercell changed 13 of 77 migration volumes by over 10% and 0.5 Å³, with a median of 19% among those. Ten of them were among the 32 in oxides, and two among the five in Ge."], "members": [{"member": "As on a site of N paired with a vacancy of N", "note": "The atom that moves most is N.", "r²SCAN": 2.3, "HSE06": 2.4, "PBEsol": 2.2}, {"member": "P on a site of N paired with a vacancy of N", "note": "The atom that moves most is N.", "r²SCAN": 2.0, "HSE06": 2.0, "PBEsol": 1.8}], "agreement": {"margin": 0.7, "all methods": {"on_each_member's_sign": {"agree": 2, "disagree": 0}, "on_each_pair's_order": {"agree": 0, "disagree": 0, "too_close_to_tell": 1}}, "HSE06 against r²SCAN": {"on_each_member's_sign": {"agree": 2, "disagree": 0}, "on_each_pair's_order": {"agree": 0, "disagree": 0, "too_close_to_tell": 1}, "mean_difference": 0.05, "mean_absolute_difference_as_percent_of_the_mean_size": 2.3, "mean_absolute_difference_in_changes_between_members_as_percent_of_their_mean_size": null}, "PBEsol against r²SCAN": {"on_each_member's_sign": {"agree": 2, "disagree": 0}, "on_each_pair's_order": {"agree": 0, "disagree": 0, "too_close_to_tell": 1}, "mean_difference": -0.15, "mean_absolute_difference_as_percent_of_the_mean_size": 7.0, "mean_absolute_difference_in_changes_between_members_as_percent_of_their_mean_size": null}}}]}